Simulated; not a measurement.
{"step": "H2* + Br* → HBr* + H*", "face": "tetragonal MoSi₂(110)", "about": "Part of a network of reactions for the thermal atomic layer deposition of MoSi2 on itself. The slab was cut from the crystal at rev-vdW-DF2's lattice (a = 3.215, c = 7.867 Å), and is 6.8 Å thick, with its lowest 50% of atoms held and Mo and Si outermost. In rev-vdW-DF2 its surface energy is 8% above that of the lowest face that was tried, (112), at chemical potentials midway between those of the film's equilibria with its two neighbouring solids. In rev-vdW-DF2's tests of this slab with Cl, CO and an adatom, a finer k-mesh than the energies' moved an energy of adsorption by up to 0.005 eV (0.2%), a wider cell (where the site was the same) by 0.007 eV (0.3%), and more held layers by 0.04 eV (2.1%), where the percentages are of those energies' mean size. The film is taken to be this form of the crystal, though it may grow in another, or be amorphous.", "method": "Plane-wave PAW DFT in our DFT code. rev-vdW-DF2 made the structures and vibrations, from starts that learned potentials proposed, and r²SCAN+rVV10, optB88-vdW and RPBE are single points on those structures. optB88-vdW is close kin to rev-vdW-DF2, so their agreement shows little, and RPBE has no dispersion, so it binds large fragments too weakly. A star marks what is adsorbed. Each fragment is alone in its cell on a clean face, where a film that grows is crowded and rough. Energies are electronic, with no zero-point energy unless they say so. The slab is Mo28Si56, with its lowest 42 atoms held, in a cell of 1.25 nm² by 22.5 Å, with a dipole correction. Its k-mesh is 2×2 shifted for structures and 3×3 for energies, which are extrapolated from a Gaussian smearing of 0.2 eV. Each energy had a search for lower electronic states. rev-vdW-DF2's also tested for a magnet, and the other methods have spin only where it found one. Wavenumbers are with the slab held still, so by the reduced mass the stretch of a bond to one of its atoms is too low, by up to about half where that atom is much the lighter. Reactants and products are each at their lowest found, and apart, from runs that aren't among those timed here. For a metal complex that any cycle doses, a whole silane, H2, O2, O3 and N2O, that is only among the forms in which it lands from the gas. Atoms count as bonded within 1.22 times the sum of their covalent radii plus 0.1 Å, and hollows of different stacking aren't told apart.", "search": "The learned potential PET-MAD began 18 scans and 40 guesses with the bonds half made, and refined the lowest, which it also tried at 24 other places. Another learned potential climbed from 32 copies of the lowest tops. DFT tried 2 of the lowest paths, and a lower one may exist. Moves between sites and conformers are taken to be faster than the step. One calculator jumped between all these structures, which is the likely cause of any warning on its trajectory's energy.", "known_errors": ["Against 15 barriers of small molecules on Ru, Rh, Ir and NiAl, derived from measurements (three are those of functionals that match molecular beams, one of them RPBE), the mean absolute error was 0.41 eV (46% of the mean size) in rev-vdW-DF2, 0.50 (55%) in r²SCAN+rVV10, 0.35 (39%) in optB88-vdW and 0.16 (18%) in RPBE. On average rev-vdW-DF2 put the 7 from the gas 0.56 eV (77%) too low, the 5 splittings on the surface 0.29 eV (31%) too low and the 3 recombinations 0.28 eV (22%) too high. In rev-vdW-DF2, 29 differences between them of over 0.2 eV (0.87 on average) were 58% off, and 86% had the right sign. So rev-vdW-DF2 missed our pass mark (0.2 eV and 25%, with differences under 50% off and 85% right in sign). RPBE met it. Trends between faces are barely tested. No measured case had a halogen, a precursor or a large ligand, or was on Mo or a silicide.", "A random 162 steps were searched again on PET-MAD alone, about three times as hard and from another seed. In rev-vdW-DF2 its top was over 0.1 eV lower (about 14% of a typical barrier) in 24, and that much higher in 11. Only 10 of the lower ones were converged saddles that lead to the products, and those were at most 0.5 eV lower.", "As a test of the program alone, VASP made r²SCAN+rVV10 single points on the same structures for 1099 steps of smaller fragments without spin. Its barriers differed from our DFT code's by a mean 0.004 eV (0.6% of their mean size), and by at most 0.03."], "outcome": "The top is a saddle that was converged on DFT's forces, with a negative curvature along its mode. DFT relaxations from its two sides gave the structures before and after it. Those could stop at 0.05 eV/Å, so either may be a shelf and no true minimum.", "top_above_the_reactants_eV": {"rev-vdW-DF2": 1.38, "r²SCAN+rVV10": 1.46, "optB88-vdW": 1.39, "RPBE": 1.38, "range": "0.08 eV, 6% of their mean size (0.08 eV without RPBE)"}, "reaction_energy_eV": {"rev-vdW-DF2": 1.39, "r²SCAN+rVV10": 1.48, "optB88-vdW": 1.4, "RPBE": 1.39, "range": "0.09 eV, 6% of their mean size (0.09 eV without RPBE)", "signs": "agree"}, "rates": {"about": "By transition-state theory, at kT/h over the highest in free energy of the top and the two sides, with no tunnelling, diffusion or count of equivalent paths. Where two fragments meet, a constant is per site, and is to be multiplied by both coverages. The adsorbate's atoms vibrate harmonically on a rigid slab, with imaginary modes and those under 50 cm⁻¹ raised to that, which understates the entropy of what is loosely bound.", "°C": [200, 300, 400], "forward": {"rev-vdW-DF2_zero_point_change_to_the_top_eV": -0.08, "rev-vdW-DF2_prefactor_over_the_top_at_300_°C_per_s": "1.7e+12", "log10_rate_constant_per_s": {"rev-vdW-DF2": [-1.6, 0.8, 2.5], "r²SCAN+rVV10": [-2.6, 0.0, 1.8], "optB88-vdW": [-1.8, 0.6, 2.4], "RPBE": [-1.7, 0.7, 2.5], "range": [1.0, 0.8, 0.7], "range_without_RPBE": [1.0, 0.8, 0.7]}}, "backward": {"rev-vdW-DF2_zero_point_change_to_the_top_eV": -0.01, "rev-vdW-DF2_prefactor_over_the_top_at_300_°C_per_s": "7.4e+11", "log10_rate_constant_per_s": {"rev-vdW-DF2": [12.1, 12.0, 12.0], "r²SCAN+rVV10": [12.1, 12.1, 12.0], "optB88-vdW": [12.1, 12.0, 12.0], "RPBE": [12.0, 12.0, 11.9], "range": [0.1, 0.1, 0.1], "range_without_RPBE": [0.0, 0.1, 0.0]}}}, "in_rev-vdW-DF2": {"apart": {"H2*": "H to 1 Mo (×2)", "Br*": "Br to 1 Mo", "HBr*": "Br to 1 Mo", "H*": "H to 1 Mo"}, "along_the_path": {"before": {"eV_against_the_top_on_the_structures_mesh": -1.37, "parting_H1–H2_Å": 0.84, "forming_H2–Br3_Å": 4.09, "bonded": "H to 1 Mo (×2); Br to 1 Mo"}, "top": {"eV_against_the_top_on_the_structures_mesh": 0.0, "parting_H1–H2_Å": 1.99, "forming_H2–Br3_Å": 1.48, "bonded": "H to 1 Mo; Br to 1 Mo"}, "after": {"eV_against_the_top_on_the_structures_mesh": -0.05, "parting_H1–H2_Å": 3.48, "forming_H2–Br3_Å": 1.46, "bonded": "H to 1 Mo; Br to 1 Mo"}}, "at_the_top": {"bonds_to_the_slab_Å": {"H1–Mo(s)": [1.81], "Br3–Mo(s)": [2.82]}, "own_bonds_Å": {"H2–Br3": 1.48}, "bader_charge_e": -0.36, "bader_charges_e": {"H1": -0.37, "H2": 0.18, "Br3": -0.17}, "work_function_eV": {"clean": 4.45, "with_it": 4.38}, "d_band_centre_of_the_bonded_atoms_when_clean_eV": -0.11, "largest_move_of_a_slab_atom_Å": 0.12, "wavenumbers_cm-1": "32i 47 94 222 371 431 543 1447 2020", "structure_Å": "H1 0.00 0.00 1.69; H2 -0.33 -1.79 2.50; Br3 -0.62 -3.23 2.69; Mo(s) 0.09 0.50 -0.04; Mo(s) -0.75 -3.84 -0.07"}}, "run_times": ["a search for a fragment's poses with the learned potential PET-MAD (86 atoms): 296 s on 16 vCPUs (AMD EPYC).", "a search for a step's saddles with the learned potential PET-MAD (87 atoms): 1,827 s on 16 vCPUs (Intel Xeon).", "rev-vdW-DF2 search for a saddle and its ends in our DFT code, with the learned potential PET-MAD choosing the steps (87 atoms): 912 s on 16 vCPUs (Intel Xeon).", "rev-vdW-DF2 relaxation of a slab in our DFT code (84 atoms): 23 s on 16 vCPUs (AMD EPYC).", "rev-vdW-DF2 single point on a slab in our DFT code, with a search for lower electronic states, 3 runs (84 to 87 atoms): 35 to 324 s each on 16 vCPUs (AMD EPYC, Intel Xeon).", "r²SCAN+rVV10 single point on a slab in our DFT code, with a search for lower electronic states, 2 runs (84 to 87 atoms): 145 to 251 s each on 16 vCPUs (AMD EPYC, Intel Xeon).", "optB88-vdW single point on a slab in our DFT code, with a search for lower electronic states, 2 runs (84 to 87 atoms): 44 to 63 s each on 16 vCPUs (AMD EPYC, Intel Xeon).", "RPBE single point on a slab in our DFT code, with a search for lower electronic states, 2 runs (84 to 87 atoms): 50 to 101 s each on 16 vCPUs (Intel Xeon).", "searches for saddles and their ends with a learned potential, and not DFT (87 atoms): 18 s on one shared H100.", "rev-vdW-DF2 force constants of an adsorbate by finite differences in our DFT code (87 atoms): 371 s on 16 vCPUs (Intel Xeon)."]}